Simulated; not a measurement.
{"formula": "CsBa2Al2F11", "space_group": "I4/mmm", "property": "effective masses", "method": {"name": "r²SCAN without spin–orbit coupling or phonons, as the bare bands' conductivity masses, averaged over each edge's carriers at 300 K", "program": "The DFT code and BoltzTraP2 26.3.1", "known_error": "We have no test on bands as narrow as its holes', whose masses depend strongly on the functional, and whose real carriers often hop as small polarons, while in our tests the electrons' masses of 12 semiconductors were 8% off HSE06's."}, "notes": ["A carrier's mass is the harmonic mean over directions.", "The distance to the next band is the least at one k-point, among the states within 0.1 eV of the edge.", "Coordinates of k are in the reciprocal axes of the conventional cell.", "The remaining notes are on the crystal's structure and ground state.", "The gap of a halide in r²SCAN is typically 25 to 35% too narrow, by our tests."], "caution": "Some of these results are doubtful; see the notes after them.", "structure": {"cell": {"a": 5.979, "c": 14.575}, "sites": [["Cs", "2a", 0, 0, 0], ["Ba", "4d", 0, 0.5, 0.25], ["Al", "4e", 0, 0, 0.3763], ["F", "2b", 0, 0, 0.5], ["F", "4e", 0, 0, 0.2499], ["F", "16m", 0.2129, 0.2129, 0.37]], "relaxed_in": "r²SCAN", "starting_structure": "a calculated one, made by putting other elements into a structure from the Materials Project or the Crystallography Open Database and relaxing it with the learned potential PET-OMat"}, "values": {"electron_mass_mₑ": 0.61, "electron_masses_by_direction_mₑ": {"in the ab plane": 0.62, "along c": 0.59}, "electron_density_of_states_mass_mₑ": 0.6, "effective_density_of_conduction_states_at_300_K_per_cm3": 1.2e+19, "conduction_bottom_at": "Γ", "distance_to_the_next_conduction_band_eV": 0.71, "hole_mass_mₑ": 4.5, "hole_masses_by_direction_mₑ": {"in the ab plane": 4.9, "along c": 3.9}, "hole_density_of_states_mass_mₑ": 13, "effective_density_of_valence_states_at_300_K_per_cm3": 1.2e+21, "valence_top_at": "near k = (0.18, 0.18, 1)", "distance_to_the_next_valence_band_eV": 0.0}, "ground_state": {"method": "r²SCAN", "program": "dft", "energy_above_hull_meV_per_atom": 0, "magnetic_order": "none"}, "notes_on_the_results": {"notes": ["HSE06 puts the valence top at zone-boundary point k = (0, 0, 1), so the holes' masses may differ from these."]}, "run_times": {"this_property": ["r²SCAN single point with band energies, 2 runs (16 atoms, 32 k-points): 8 s (bands at 1 k-point) and 11 s (bands at 27 k-points) on 4 vCPUs.", "r²SCAN single point with band energies, 4 runs (16 atoms, 32 k-points): from 11 s to 28 s (both of those: bands at 320 k-points) on 16 vCPUs (AMD EPYC), summing to 65 s.", "BoltzTraP2, band interpolation and Boltzmann transport (16 atoms, 9 bands, 364 irreducible k-points): 5 s on 4 vCPUs (AMD EPYC).", "Together these used 19 vCPU-minutes."]}}